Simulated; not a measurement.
{"formula": "Y3RhGa3Si2", "space_group": "P-62m", "property": "electric field gradients and quadrupole couplings", "method": {"name": "r²SCAN", "program": "dft", "known_error": "In our tests on 74 crystals, 83 quadrupole couplings of various elements lay typically 10% from the measured ones, and within 25% four times in five, though small ones can be far off."}, "notes": ["The gradients are for atoms at rest. Vzz is the tensor's principal value of largest size. A coupling is the size of eQVzz/h, for the isotope's tabulated quadrupole moment Q (Stone, IAEA, INDC(NDS)-0833, 2021)."], "caution": "Some of these results are doubtful; see the notes after them.", "values": {"sites": {"Y": {"Vzz_1e21_V_per_m2": 2.5, "asymmetry": 0.7}, "Rh": {"Vzz_1e21_V_per_m2": 4.8, "asymmetry": 0.0}, "Ga": {"Vzz_1e21_V_per_m2": -9.13, "asymmetry": 0.23, "Vzz_axis": "along c", "isotope": "69Ga", "quadrupole_coupling_size_MHz": 37.7, "highest_NQR_line_MHz": 19.0}, "Si": {"Vzz_1e21_V_per_m2": -4.23, "asymmetry": 0.0}}}, "structure": {"cell": {"a": 6.867, "c": 4.202}, "sites": [["Y", "3f", 0.4132, 0, 0], ["Rh", "1a", 0, 0, 0], ["Ga", "3g", 0.7633, 0, 0.5], ["Si", "2d", "1/3", "2/3", 0.5]], "relaxed_in": "r²SCAN", "starting_structure": "a calculated one from the Alexandria database"}, "ground_state": {"method": "r²SCAN", "program": "dft", "energy_above_hull_meV_per_atom": 66, "magnetic_order": "none"}, "notes_on_the_results": {"notes": ["By Löwdin's projections, Ga's p orbital along the axis of Vzz holds 0.93 electrons, and the two across it 0.68 each on average. These counts move charge from anions to cations, so they compare only between sites with like neighbours, and to about 0.03 electron. In our tests such counts followed large changes of a gradient, but not always those of about 10%.", "At Y, Rh and Si, a coarser mesh of k-points may change the gradient by up to a quarter, or by 0.04 × 10²¹ V/m² where it is small."]}, "run_times": {"this_property": ["r²SCAN single point with electric field gradients (9 atoms, 2,880 k-points): 17 s on 16 vCPUs (AMD EPYC).", "r²SCAN single point with electric field gradients (9 atoms, 1,500 k-points): 29 s on 4 vCPUs (AMD EPYC).", "r²SCAN single point (9 atoms, 588 k-points): 28 s on 4 vCPUs (AMD EPYC).", "Together these used 8.3 vCPU-minutes."]}}